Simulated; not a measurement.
{"film": "amorphous In–Zn oxide (In:Zn = 1:3)", "defect": "an added water molecule", "method": "Plane-wave PAW DFT in our DFT code, at the one k-point (¼, ¼, ¼) and at the film's own fixed lattice. r²SCAN found the structures, with the middle of a smooth cutoff at 330 eV in the searches and then at 540 eV. HSE06, DD-PBE0 and HISS are single points at those structures, at 510 eV. DD-PBE0 has 1/ε∞ = 0.252 of exact exchange, by the film's calculated ε∞, and HISS is a double range-separated hybrid. An even number of electrons was relaxed without spin, and then tested for a lower magnetic state in r²SCAN, but not in the hybrids. \"HSE06, relaxed\" is no single point, but has each structure converged again in HSE06. At each charge DFT relaxed starting structures about the site. Where a first round of those gave a form of the wanted sort, with an even number of electrons, a learned potential proposed more. The lowest form of that sort was taken, which needn't be the lowest in the cell. Where hops were searched, it then settled, step by step, into any lower minimum that it reaches with its charge kept, either over less than 0.2 eV or, if that minimum is no hop away, by a way no higher than its lowest hop. The film wasn't annealed about it. Only the neutral molecule was searched, whole or split into two hydroxyls. For those, each H in turn was also tried on every O within 6 Å of the chosen one, so they needn't be neighbours. The first starts lay within about 3.5 Å of the chosen O, and were followed wherever they relaxed to. No dispersion correction was added, which would lower a molecule's energy in the film. Its turning and rattling are treated as harmonic vibrations, which is crude in a wide void. A formation energy counts from the free molecule at rest. A site that has no such form, as one that traps nothing, has no value. Two sites that lead to one form count once. Each quantity is over the sites that have it in all the methods shown, if there are at least four, and a method that lacks over a fifth of its sites isn't shown. Any groups are by the metals about the defect's anion, or for a level or a filling about the O that was taken out.", "film's_making": "The film is modelled by 7 cubic, periodic and stoichiometric cells of 153 atoms, with no surface and no hydrogen of their own. A learned potential cooled each from a melt, at 30 K/ps from 1,900 to 700 K, at no pressure. Most compositions were cooled more slowly, but those like this one then tend to crystallise. 3 more of this film's cells were dropped for beginning to crystallise. r²SCAN relaxed the cells to zero pressure, though a cube keeps a shear stress of about 1 GPa, and aged them: it put a vacancy (neutral, and +2) or a proton at each O, or a hydride beside each metal atom, relaxed, undid that and relaxed again, and kept any form that was over 0.04 eV lower with no O–O or metal–metal bond. A wider search can still find lower ones. A sputtered or ALD film isn't made so, and its structure may differ.", "known_errors": {"levels": "At 30 sites of ten such defects in three compositions, r²SCAN's search was repeated with up to twice the starts and other random shakes. Of their 55 forms, 51 kept their energy within 0.05 eV. The other four differed by 0.3 to 0.5 eV (20 to 35% of r²SCAN's mean gap), two each way, so a search can miss a lower form. In cells four times as large, relaxed again in r²SCAN at the lower cutoff and with no new search, 55 formation energies moved by 0.13 eV, and 39 levels by 0.12 (root mean squares; both about 9% of that gap). Those of charged added O, of two holes and of two trapped electrons moved by up to 0.5. At the same structures, 16 r²SCAN levels differed in VASP by 0.04 eV, and 47 formation energies by 0.08 (root mean squares; 3 and 6% of that gap)."}, "lab_check": {"levels": "No energy or level of this defect in an amorphous film was compared with a measurement, so those and their trends with composition are unchecked. In crystals, the enthalpies of making Zn(OH)₂, GaOOH and In(OH)₃ from their metals' oxides and water vapour were compared with measured ones, at 298 K and with r²SCAN's harmonic modes. HSE06's were 20% off (0.14 eV for each H₂O; a root mean square), within our bar of 0.2 eV, DD-PBE0's 19%, HISS's 18% and r²SCAN's 6%. HSE06's changes between metals were off by 97% of the measured changes (0.2 eV), which misses our bar of 50%, mostly as it binds GaOOH's water too weakly. The other hybrids' were about as far off, and r²SCAN's by 25%."}, "density_g/cm³": 6.03, "sites": "7 in 7 cells, each an O that was chosen beside its cell's widest void", "of_which_are_in_a_lower_form_of_their_cell,_to_which_the_defect_led,_and_needn't_be_typical": 1, "mean_gap_eV": {"r²SCAN": 0.94, "HSE06": 2.06, "DD-PBE0": 2.76, "HISS": 2.94, "HSE06, relaxed": 2.1}, "the formation energy at charge 0, as two hydroxyls, in eV": {"sites": 7, "mean": {"r²SCAN": -1.09, "HSE06": -0.81, "DD-PBE0": -0.84, "HISS": -1.07, "HSE06, relaxed": -0.81}, "standard_deviation": {"r²SCAN": 0.3, "HSE06": 0.32, "DD-PBE0": 0.31, "HISS": 0.32, "HSE06, relaxed": 0.32}, "least": {"r²SCAN": -1.57, "HSE06": -1.33, "DD-PBE0": -1.35, "HISS": -1.53, "HSE06, relaxed": -1.32}, "most": {"r²SCAN": -0.79, "HSE06": -0.53, "DD-PBE0": -0.56, "HISS": -0.77, "HSE06, relaxed": -0.53}}, "the formation energy at charge 0, as a whole molecule, in eV": {"sites": 5, "mean": {"r²SCAN": -0.54, "HSE06": -0.27, "DD-PBE0": -0.29, "HISS": -0.47, "HSE06, relaxed": -0.27}, "standard_deviation": {"r²SCAN": 0.3, "HSE06": 0.34, "DD-PBE0": 0.33, "HISS": 0.35, "HSE06, relaxed": 0.34}, "least": {"r²SCAN": -0.97, "HSE06": -0.73, "DD-PBE0": -0.74, "HISS": -0.91, "HSE06, relaxed": -0.72}, "most": {"r²SCAN": -0.15, "HSE06": 0.16, "DD-PBE0": 0.14, "HISS": -0.02, "HSE06, relaxed": 0.16}, "note": "Those that have it needn't be typical."}, "the energy of the lowest two hydroxyls over the lowest whole molecule's, in eV": {"sites": 5, "mean": {"r²SCAN": -0.52, "HSE06": -0.5, "DD-PBE0": -0.51, "HISS": -0.56, "HSE06, relaxed": -0.51}, "standard_deviation": {"r²SCAN": 0.13, "HSE06": 0.15, "DD-PBE0": 0.14, "HISS": 0.18, "HSE06, relaxed": 0.14}, "least": {"r²SCAN": -0.72, "HSE06": -0.7, "DD-PBE0": -0.71, "HISS": -0.76, "HSE06, relaxed": -0.7}, "most": {"r²SCAN": -0.38, "HSE06": -0.31, "DD-PBE0": -0.33, "HISS": -0.27, "HSE06, relaxed": -0.33}, "note": "Those that have it needn't be typical."}}